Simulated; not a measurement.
{"formula": "RbNaPaS3", "space_group": "P2_1/m", "property": "magnetic ground state among collinear orders", "method": {"name": "r²SCAN+rVV10", "program": "dft", "known_error": "On compounds of Ce, Yb and the actinides in our tests, it told rightly whether a magnet has a net moment or is an antiferromagnet in 29 of 41, and gave moments to 30 of 43 that have no magnetic order. Its competing phases and elements may have used any of our builds. Put on one zero, their energies agreed within 0.13 meV per atom in nine of ten, but about one magnetic run in fifty ended in another state."}, "notes": ["The moments are spins alone, and a site's is that within a sphere whose radius is about 0.4 of its atom's shortest bond.", "A label such as S3 counts that element's sites, in the structure's order.", "The values with spin–orbit coupling rest on a further run, with no atom moved and the spins started along c. All the others leave it out.", "Few compounds of Pa have been made, so a missing competing phase is likelier than usual.", "A partly filled 5f shell has several states in r²SCAN, and a calculation can end in one that is up to 0.1 eV per atom above the lowest, with another gap and another ranking of the magnetic orders.", "The moments on protactinium are the spins alone, without the orbital moment, which opposes the spin and is usually as large or larger. The real moments on protactinium, and their order, may be quite different, or they may vanish.", "r²SCAN puts the filled 5f levels of protactinium too high and the empty ones too low, so the real gap may be much wider than r²SCAN's.", "With spin–orbit coupling a gap in r²SCAN+rVV10 is usually too narrow, so it needn't be nearer the real one than the gap without."], "caution": "Some of these results are doubtful; see the notes after them.", "values": {"magnetic_order": "ferromagnetic", "kind_of_order_is_decided_in_this_method": false, "net_moment_μB_per_formula_unit": 1.0, "magnetisation_T": 0.072, "site_moments_μB": {"Pa": 0.89, "S3": -0.03}, "with_spin_orbit": {"sizes_of_spin_moments_μB": {"Pa": 0.8}, "net_spin_moment_μB_per_formula_unit": 0.92}, "without_it_on_the_same_k_points": {"sizes_of_spin_moments_μB": {"Pa": 0.89}, "net_spin_moment_μB_per_formula_unit": 1.0}, "list_of_orders_from_another_structure_or_filling": [{"order": "spins opposed in all of the Pa–Pa pairs at 4.16 Å, half at 4.38 Å, half at 6.66 Å and none at 7.89 Å", "energy_meV_per_magnetic_atom": -105}, {"order": "spins opposed in all of the Pa–Pa pairs at 4.16 Å, half at 4.38 Å, half at 6.66 Å and all at 7.89 Å", "energy_meV_per_magnetic_atom": -105}, {"order": "parallel spins", "energy_meV_per_magnetic_atom": 0}, {"order": "spins opposed in none of the Pa–Pa pairs at 4.16 Å, none at 4.38 Å, none at 6.66 Å and all at 7.89 Å", "energy_meV_per_magnetic_atom": 0.3}]}, "structure": {"cell": {"a": 7.892, "b": 4.156, "c": 9.823, "beta": 92.99}, "sites": [["Rb", "2e", 0.0746, 0.25, 0.1667], ["Na", "2e", 0.757, 0.25, 0.5021], ["Pa", "2e", 0.4185, 0.25, 0.8121], ["S", "2e", 0.1356, 0.25, 0.6639], ["S", "2e", 0.4403, 0.25, 0.3247], ["S", "2e", 0.6899, 0.25, 0.017]], "relaxed_in": "r²SCAN+rVV10", "starting_structure": "a calculated one from the Alexandria database"}, "ground_state": {"method": "r²SCAN+rVV10", "program": "dft", "energy_above_hull_meV_per_atom": 59}, "notes_on_the_results": {"notes": ["By their coarse meshes of k-points, the list's energies can be several meV off.", "The runs in the list of orders had another structure, spin state or filling of the orbitals than the ground state, so their energies don't measure the coupling of its spins.", "The crystal's relaxation moved far from the starting structure.", "The magnetic order is undecided, since the lowest states are too close to rank with confidence. One of them has opposed spins and no net moment, and the values are for another.", "This is the lowest state found from 23 collinear starts. The list's distances and energies, per Pa, are from rougher runs with fewer k-points, on one structure close to the final one. With the two compared states relaxed and with the full k-points, the best other state (spins opposed in none of the pairs at 4.16 Å, all at 4.38 Å, all at 6.66 Å and none at 7.89 Å) lies 1.0 meV per Pa higher. The gap depends on the order: in r²SCAN+rVV10 and on the same k-points, another state, with opposed spins and no net moment, has a gap that is 0.07 eV wider. The list leaves out further states, from +0.4 up. In the list, the states at 0 and +0.3 are metals.", "Parallel spins gain 70 meV per Pa in another structure, to which an opposed order led, and the comparison allows for that. Much of that gain may come from another filling of the f orbitals, and not from the atoms' moves.", "The list has an opposed order 105 meV per Pa below parallel spins, and no final run has, so they probably reached different fillings of the orbitals. So the order is in doubt, and the final runs' difference needn't be a coupling of the spins.", "A run with spin–orbit coupling can settle in several states, so it was started both afresh and from the saved density of a run without the coupling. The start from the density gives the values with the coupling, since it ended 66 meV per Pa atom below the fresh start, which had no gap, or one under 0.05 eV. These starts can't rule out a still lower state. Each run that read the density was on the DFT code, and its time includes a repeat of the run that saved it."]}}